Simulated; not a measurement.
{"formula": "WO3", "space_group": "P-42_1m", "property": "effective masses", "method": {"name": "r²SCAN without spin–orbit coupling or phonons, as the bare bands' conductivity masses, averaged over each edge's carriers at 300 K", "program": "The DFT code and BoltzTraP2 26.3.1", "known_error": "In our tests against HSE06 with spin–orbit coupling, r²SCAN's mean masses were 8% off for the electrons of 12 semiconductors and 13% off for the holes of nine, which were mostly too light."}, "notes": ["A carrier's mass is the harmonic mean over directions.", "The distance to the next band is the least at one k-point, among the states within 0.1 eV of the edge.", "Spin–orbit coupling on its heavy atoms can change the masses markedly.", "The remaining notes are on the crystal's structure and ground state.", "A crystal with this formula and space group has been made, but this one began from another, predicted structure, and needn't have the same arrangement of atoms.", "The gap in r²SCAN is typically 20 to 30% too narrow, by our tests.", "With spin–orbit coupling a gap in r²SCAN is usually too narrow, so it needn't be nearer the real one than the gap without."], "caution": "The crystal's structure or ground state is in some doubt; see the notes after the results.", "structure": {"cell": {"a": 12.007, "c": 3.97}, "sites": [["W", "2c", 0, 0.5, 0.0831], ["W", "8f", 0.0767, 0.207, 0.9293], ["O", "2c", 0, 0.5, 0.5208], ["O", "4e", 0.2879, 0.7879, 0.0163], ["O", "8f", 0.0031, 0.3446, 0.0073], ["O", "8f", 0.0689, 0.8579, 0.9958], ["O", "8f", 0.0761, 0.2069, 0.491]], "relaxed_in": "r²SCAN", "starting_structure": "a calculated one from the Alexandria database"}, "values": {"electron_mass_mₑ": 1.2, "electron_masses_by_direction_mₑ": {"in the ab plane": 0.85, "along c": 4.5}, "electron_density_of_states_mass_mₑ": 3.3, "effective_density_of_conduction_states_at_300_K_per_cm3": 1.5e+20, "conduction_bottom_at": "Γ", "distance_to_the_next_conduction_band_eV": 0.0, "hole_mass_mₑ": 2.6, "hole_masses_by_direction_mₑ": {"in the ab plane": 34, "along c": 0.9}, "hole_density_of_states_mass_mₑ": 7.2, "effective_density_of_valence_states_at_300_K_per_cm3": 4.8e+20, "valence_top_at": "Z", "distance_to_the_next_valence_band_eV": 0.0}, "measured": ["Measured on WO3 (P21/c): electron mass 0.9 m_e (298 K, approximate value)."], "ground_state": {"method": "r²SCAN", "program": "dft", "energy_above_hull_meV_per_atom": 10, "magnetic_order": "none"}, "notes_on_the_results": {"notes": ["Two bands meet at the valence top.", "The remaining notes are on the crystal's structure and ground state.", "The crystal lies 10 meV per atom above another structure of this formula, a measured one (COD 2106293) in space group P-1.", "The ground state's band edges weren't searched for again with spin–orbit coupling, so its gap with that may be too wide."]}, "run_times": {"this_property": ["r²SCAN single point with band energies, 6 runs (40 atoms, 16 k-points): from 23 s (bands at 21 k-points) to 2.6 min (bands at 320 k-points) on 16 vCPUs (AMD EPYC), summing to 11 min.", "r²SCAN single point with band energies (40 atoms, 16 k-points, bands at 2 k-points): 40 s on 4 vCPUs (AMD EPYC).", "BoltzTraP2, band interpolation and Boltzmann transport (40 atoms, 22 bands, 508 irreducible k-points): 9 s on 4 vCPUs (Intel Xeon).", "Together these used 2.9 vCPU-hours."]}}